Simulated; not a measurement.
{"formula": "Al2GeSe", "space_group": "I-42d", "property": "spin–orbit splittings at the band edges", "method": {"name": "r²SCAN with spin–orbit coupling", "program": "dft", "known_error": "In our tests on 11 semiconductors with no atom heavier than tellurium, r²SCAN's split-off energies were typically 5% under the measured ones (in Carrier and Wei, arXiv:cond-mat/0403409), while its gaps are usually too narrow, and its spin splittings have had only one test against measurement (Sakano et al., arXiv:1205.3005)."}, "notes": ["The bands, and so the gap, were made self-consistent with spin–orbit coupling, with no atom moved.", "Coordinates of k are in the reciprocal axes of the conventional cell.", "The remaining notes are on the crystal's structure and ground state.", "The gap in r²SCAN is typically 20 to 30% too narrow, by our tests."], "structure": {"cell": {"a": 5.723, "c": 11.576}, "sites": [["Al", "8d", 0.2316, 0.25, 0.125], ["Ge", "4a", 0, 0, 0], ["Se", "4b", 0, 0, 0.5]], "relaxed_in": "r²SCAN", "starting_structure": "a calculated one from the Alexandria database"}, "values": {"r²SCAN_gap_without_the_coupling_eV": 1.54, "r²SCAN_gap_with_the_coupling_eV": 1.53, "valence_top_at": "near k = (0.31, 0.31, 0)", "conduction_bottom_at": "near k = (0, 0, 0.94)", "valence_spin_splitting_meV": 14, "conduction_spin_splitting_meV": 0}, "ground_state": {"method": "r²SCAN", "program": "dft", "energy_above_hull_meV_per_atom": 13, "magnetic_order": "none"}, "notes_on_the_results": {"notes": ["Without the coupling, neither edge is a threefold level that lies clear of the other bands, so no split-off energy is given.", "Spins at the valence edge: the band's two branches lie 14 meV apart. The edge is a valley away from the k-points at which time reversal makes them meet, so it has no Rashba coefficient.", "Spins at the conduction edge: the band's two branches lie within 1 meV of each other. The edge lies 0.034 Å⁻¹ from the zone-boundary point k = (0, 0, 1), where time reversal makes them meet, and 15 meV lower than the band there. That is more than the splitting, so the edge has been moved by something else, and no Rashba coefficient describes it."]}, "run_times": {"this_property": ["r²SCAN+SOC single point with band energies (8 atoms, 75 k-points, with a search for the band edges): 36 s on 16 vCPUs (AMD EPYC)."]}}